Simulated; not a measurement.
{"formula": "NaGe3P3", "space_group": "Pmc2_1", "property": "the band gap in the modified Becke–Johnson potential, a semilocal stand-in for a hybrid", "method": {"name": "the mBJ potential, starting from the crystal as relaxed in r²SCAN", "program": "VASP 6.6.1", "run_in": "mBJ", "in_general": "Tran and Blaha's potential (2009) is made for gaps. It is self-consistent on the ground state's structure and magnetic order, without spin–orbit coupling. In our tests against measured gaps, it erred by 0.2 eV without bias for 29 common s–p semiconductors, where r²SCAN was 0.55 too low. mBJ averaged 0.7 too low for wide-gap insulators, 0.4 for empty d shells and 1.3 for copper(I). Open d shells can be far off. VASP gives the potential and its levels, and our own scripts find the band edges.", "caveats": ["The authors of mBJ fitted its two parameters to the measured band gaps of 23 solids, and this crystal may have been among them."]}, "values": {"band_gap_in_mBJ_in_eV": 1.67, "excess_of_the_least_direct_gap_over_the_band_gap_in_mBJ_in_eV": 0.24}, "structure": {"cell": {"a": 3.63, "b": 8.412, "c": 10.444}, "sites": [["Na", "2a", 0, 0.1345, 0], ["Ge", "2a", 0, 0.2053, 0.2854], ["Ge", "2a", 0, 0.502, 0.8508], ["Ge", "2b", 0.5, 0.317, 0.5853], ["P", "2a", 0, 0.2725, 0.7209], ["P", "2b", 0.5, 0.129, 0.4226], ["P", "2b", 0.5, 0.434, 0.9875]], "relaxed_in": "r²SCAN", "starting_structure": "a measured one from the Crystallography Open Database"}, "notes_on_the_results": {"notes": ["Band gap in mBJ, by VASP, on the structure that r²SCAN gave: 1.67 eV, indirect, from a point near k = (0, 0, 0.44) to the zone-boundary point k = (0.5, 0, 0). The least direct gap is 1.91 eV, at a point near k = (0, 0, 0.44). Here k is in the reciprocal axes of the conventional cell.", "The potential's strength c, which follows from the cell's mean of |∇ρ|/ρ, is 1.21. Becke and Johnson's own potential has c = 1.", "Band gap in r²SCAN itself, by our DFT code in the ground state: 1.39 eV, indirect, from the zone-boundary point k = (0, 0.5, 0) to the zone-boundary point k = (0.5, 0, 0)."]}, "run_times": {"this_calculation": ["VASP, mBJ ground state and band-edge search (14 atoms, 32 k-points): 3.1 min on 16 vCPUs (AMD EPYC)."]}}